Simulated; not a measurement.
{"formula": "Tl3AcSb2Te6", "space_group": "C2/m", "property": "Mössbauer parameters", "of": {"nucleus": "121Sb"}, "method": {"name": "r²SCAN+rVV10", "program": "dft", "known_error": "In our tests its isomer shifts missed 16 measured ones by 0.5 mm/s on average, and its quadrupole couplings missed 83 measured ones of various elements, three of them Sb's, by 10% in the median."}, "notes": ["The parameters are for atoms at rest. Velocities are for the γ ray of 37.13 keV. The coupling is eQVzz, for the ground level's tabulated quadrupole moment Q of −543 mb (Stone, IAEA, INDC(NDS)-0833, 2021).", "The isomer shift is against InSb, from the density at the nucleus by a straight line that is fitted to the measured shifts of 16 sites. In our tests that line put InSb itself at +0.47 mm/s, and not at zero. How well it ranks similar crystals hasn't been tested.", "Spin–orbit coupling is left out, which can move the gradients at and beside Tl, Sb and Te. In our tests it moved some heavy elements' by next to nothing, and Bi's in Bi₂Se₃ by over half.", "The remaining notes are on the crystal's structure and ground state.", "Without spin–orbit coupling, a narrow gap in r²SCAN+rVV10 of a compound of Sb, Te, Hg or Tl can be too wide as well as too narrow.", "With spin–orbit coupling a gap in r²SCAN+rVV10 is usually too narrow, so it needn't be nearer the real one than the gap without."], "values": {"sites": {"Sb": {"isomer_shift_mm_per_s": -6.84, "quadrupole_coupling_mm_per_s": 1.26, "Vzz_1e21_V_per_m2": -2.88, "asymmetry": 0.42, "Vzz_axis": "at 53° to its shortest bond (to Te)"}}}, "structure": {"cell": {"a": 7.934, "b": 13.623, "c": 8.309, "beta": 108.3}, "sites": [["Tl", "2a", 0, 0, 0], ["Tl", "4g", 0, 0.3416, 0], ["Ac", "2d", 0, 0.5, 0.5], ["Sb", "4h", 0, 0.1667, 0.5], ["Te", "4i", 0.2181, 0, 0.7176], ["Te", "8j", 0.2469, 0.1764, 0.2734]], "relaxed_in": "r²SCAN+rVV10", "starting_structure": "a calculated one from the Alexandria database"}, "ground_state": {"method": "r²SCAN+rVV10", "program": "dft", "energy_above_hull_meV_per_atom": 34, "magnetic_order": "none"}, "notes_on_the_results": {"notes": ["By Löwdin's projections, Sb's valence shell holds 1.95 s and 2.62 p electrons, of which the p orbital along the axis of Vzz holds 0.89 electrons, and the two across it 0.87 each on average. These counts move charge from anions to cations, so they compare only between sites with like neighbours, and to about 0.03 electron. In our tests an imbalance of under 0.2 electron followed the gradient poorly. In a few test crystals an s electron was worth about −19 mm/s of shift, and a p electron +1."]}, "run_times": {"this_property": ["r²SCAN+rVV10 single point with electric field gradients (12 atoms, 100 k-points): 8 s on 16 vCPUs (AMD EPYC).", "r²SCAN+rVV10 single point (12 atoms, 100 k-points): 37 s on 16 vCPUs (Intel Xeon).", "Together these used 12 vCPU-minutes."]}}